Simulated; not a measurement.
{"material": "RhO₂ on β-Ga₂O₃(100)", "family": "contacts to zinc oxide and gallium oxide", "design": {"semiconductor": "beta-Ga2O3", "face": "(100)", "contact": "RhO2"}, "name": "RhO₂ on β-Ga₂O₃(100)", "semiconductor": "beta-Ga2O3", "semiconductor_face": "(100)", "contact": "RhO2", "contact_structure": "relaxed from COD 1538934", "contact_space_group": "P4_2/mnm", "spin": "none, so any magnetic order is left out", "terminating_element": null, "segregated_element": null, "method": "Periodic cells of alternating semiconductor and contact, each with two interfaces and its own orientation of the contact, which takes the strain. The learned potential PET-MAD chose each cell's endings and arrangement. The DFT code then relaxed all but the semiconductor's middle in r²SCAN (PAW, 480 eV). A barrier joins r²SCAN's Fermi level to the bulk's HSE06 band edges through the electrostatic potential in that middle. It and the interface energy are means of the cell's two interfaces. The interface energy is against the bulk semiconductor and the strained contact, whose strain energy is the learned potential's, at the chemical potentials given, which are in the middle of any range that is left free, and against the pure element for any added atoms. That with no reservoir has each cell at the potentials that favour it least, of those that the two crystals allow. A relaxation has settled once its forces are under 0.12 eV/Å and the next step promises under 0.03 eV, or once they are under 0.35 eV/Å and two steps have gained under 0.03 eV.", "check_against_measurements": {"summary": "This method failed its comparison with measurements on such contacts. Against published electron barriers of 28 contacts on ZnO and β-Ga₂O₃, it was 0.57 eV off (root mean square), and 0.28 eV too low on average. The difference between two contacts was 0.75 eV off, which is worse than the 0.25 eV of predicting none, as it makes barriers vary with the metal far more than measured ones do. Compounds and interface energies are unchecked. That comparison came before the search was made to favour stoichiometric faces, and a rerun of most of its cases was still worse than predicting none. The calculated gaps of ZnO and β-Ga₂O₃ are only 2.50 and 4.19 eV, against a measured 3.35 (as quoted in Allen's thesis, University of Canterbury, 2008) and 4.88 (as quoted by Mock et al., Physical Review B 96, 245205, 2017), so hole barriers are probably too low. So these values are this method's, and aren't known to be a real contact's.", "properties": {}}, "notes": ["every interface is clean and at 0 K; the search lets the outer 3 to 4 Å of each crystal mix, which for a reactive metal can take up most or all of the contact, as that may be only 11 Å thick", "the search is short and can miss the lowest arrangement, and the barriers have no image lowering or band bending", "the k-mesh is shifted to leave out the zone's centre, so states at a band's very edge aren't sampled; a negative barrier means that the Fermi level lies in the band, and its size is rough"], "caution": "Some of these results are doubtful; see the notes after them.", "electron_barrier_eV": 1.9, "hole_barrier_eV": 2.28, "hse06_band_gap_eV": 4.19, "interface_energy_J_per_m2": 1.61, "interface_energy_with_no_reservoir_J_per_m2": 1.63, "values_are": "means over the cells", "cells_without_a_result": 0, "barrier_standard_error_eV": 0.27, "barrier_standard_error_is": "from these cells' scatter", "chemical_potentials_against_the_elements_eV": {"Ga": -4.15, "O": -0.71, "Rh": -1.43}, "cells": [{"contact_face": "(101)", "contact_strains_percent": [6.7, 1.6], "area_angstrom2": 52.9, "formula": "Ga48O112Rh20", "electron_barrier_eV": 1.62, "hole_barrier_eV": 2.56, "interface_energy_J_per_m2": 1.5, "k_mesh": [6, 4, 1], "largest_force_eV_per_angstrom": 0.109, "relaxation_settled": true, "thickest_mixed_layer_angstrom": 0.0, "contact_atoms": 60, "contact_atoms_over_3.6_angstrom_from_the_semiconductors": 36, "structure_from_the_learned_potential": {"lattice_angstrom": [[0.0, 5.808, 0.0], [-9.115, 0.0, 0.0], [2.275, 2.802, 36.304]], "species": ["Rh", "Rh", "Rh", "Rh", "O", "O", "O", "O", "O", "O", "O", "O", "Rh", "Rh", "Rh", "Rh", "O", "O", "O", "O", "O", "O", "O", "O", "Ga", "Ga", "O", "O", "Ga", "Ga", "Ga", "Ga", "O", "O", "O", "O", "O", "O", "Ga", "Ga", "Ga", "Ga", "Ga", "Ga", "O", "O", "O", "O", "O", "O", "O", "O", "O", "O", "O", "O", "Ga", "Ga", "Ga", "Ga", "Ga", "Ga", "O", "O", "O", "O", "O", "O", "Ga", "Ga", "Ga", "Ga", "Ga", "Ga", "O", "O", "O", "O", "O", "O", "O", "O", "O", "O", "O", "O", "Ga", "Ga", "Ga", "Ga", "Ga", "Ga", "O", "O", "O", "O", "O", "O", "Ga", "Ga", "Ga", "Ga", "Ga", "Ga", "O", "O", "O", "O", "O", "O", "O", "O", "O", "O", "O", "O", "Ga", "Ga", "Ga", "Ga", "Ga", "Ga", "O", "O", "O", "O", "O", "O", "Ga", "Ga", "Ga", "Ga", "O", "O", "Ga", "Ga", "O", "O", "O", "O", "O", "O", "O", "O", "Rh", "Rh", "Rh", "Rh", "O", "O", "O", "O", "O", "O", "O", "O", "Rh", "Rh", "Rh", "Rh", "O", "O", "O", "O", "O", "O", "O", "O", "Rh", "Rh", "Rh", "Rh", "O", "O", "O", "O", "O", "O", "O", "O"], "cartesian_positions_angstrom": [[-0.415, 3.343, -15.717], [-2.691, 0.439, -15.728], [-7.202, 0.437, -15.626], [-4.998, 3.327, -15.609], [-4.104, 1.647, -14.968], [-8.143, 4.622, -14.953], [-8.611, 1.701, -14.945], [-3.637, 4.638, -14.924], [-1.422, 3.144, -14.096], [-1.716, 0.228, -14.061], [-6.3, 0.255, -13.814], [-5.9, 3.148, -13.81], [-0.484, 1.515, -13.298], [-2.638, 4.469, -13.292], [-7.461, 4.525, -13.147], [-4.772, 1.475, -13.154], [-3.426, 2.792, -12.63], [-8.589, 3.013, -12.596], [-8.707, 0.023, -12.487], [-3.73, -0.028, -12.451], [-1.429, 1.635, -11.142], [-1.611, 4.243, -11.134], [-4.912, 1.541, -11.051], [-7.282, 4.392, -11.026], [-3.062, 2.918, -10.792], [-9.101, 2.961, -10.784], [-7.577, 1.798, -10.675], [-4.59, 4.061, -10.654], [-6.099, 2.954, -10.542], [-4.574, -0.025, -10.094], [-1.504, 0.037, -10.167], [-7.556, 0.118, -10.008], [-3.014, 0.096, -9.092], [-0.023, 0.013, -9.054], [-6.047, 0.064, -8.938], [-3.016, 2.822, -8.889], [-0.027, 3.012, -8.88], [-6.089, 2.922, -8.68], [-1.528, 2.955, -7.824], [-4.511, 2.949, -7.789], [-7.652, 2.946, -7.764], [-3.03, -0.014, -7.088], [-0.015, 5.76, -7.065], [-6.068, 5.734, -7.042], [-1.54, 4.566, -6.974], [-4.506, 4.565, -6.953], [-7.625, 4.562, -6.925], [-1.509, 1.357, -6.886], [-7.644, 1.336, -6.864], [-4.522, 1.347, -6.856], [-3.026, 0.163, -5.043], [-0.013, 0.159, -5.041], [-6.075, 0.156, -5.057], [-3.038, 2.77, -4.931], [0.0, 2.77, -4.931], [-6.076, 2.77, -4.931], [-1.519, 1.561, -4.864], [-7.596, 1.561, -4.864], [-4.557, 1.561, -4.864], [-3.038, 4.38, -4.054], [0.0, 4.38, -4.054], [-6.076, 4.38, -4.054], [-1.519, 4.423, -3.02], [-7.596, 4.423, -3.02], [-4.557, 4.423, -3.02], [-1.519, 1.426, -2.931], [-7.596, 1.426, -2.931], [-4.557, 1.426, -2.931], [0.0, 1.469, -1.897], [-6.076, 1.469, -1.897], [-3.038, 1.469, -1.897], [-1.519, 4.288, -1.087], [-7.596, 4.288, -1.087], [-4.557, 4.288, -1.087], [0.0, 3.079, -1.02], [-6.076, 3.079, -1.02], [-3.038, 3.079, -1.02], [0.0, 5.69, -0.913], [-6.076, 5.69, -0.913], [-3.038, 5.69, -0.913], [-1.519, 4.504, 0.913], [-7.596, 4.504, 0.913], [-4.557, 4.504, 0.913], [-1.519, 1.308, 1.02], [-7.596, 1.308, 1.02], [-4.557, 1.308, 1.02], [0.0, 0.099, 1.087], [-6.076, 0.099, 1.087], [-3.038, 0.099, 1.087], [-1.519, 2.918, 1.897], [-7.596, 2.918, 1.897], [-4.557, 2.918, 1.897], [0.0, 2.961, 2.931], [-6.076, 2.961, 2.931], [-3.038, 2.961, 2.931], [0.0, 5.772, 3.02], [-6.076, 5.772, 3.02], [-3.038, 5.772, 3.02], [-7.596, 0.006, 4.054], [-4.557, 0.006, 4.054], [-1.519, 0.006, 4.054], [0.0, 2.826, 4.864], [-6.076, 2.826, 4.864], [-3.038, 2.826, 4.864], [-7.596, 1.616, 4.931], [-4.557, 1.616, 4.931], [-1.519, 1.616, 4.931], [-7.584, 4.224, 5.044], [-4.571, 4.227, 5.042], [-1.518, 4.23, 5.058], [-9.079, 3.04, 6.857], [-3.086, 3.051, 6.865], [-6.065, 3.029, 6.887], [-3.069, 5.633, 6.926], [-9.065, 5.628, 6.956], [-6.098, 5.628, 6.976], [-1.512, 4.461, 7.042], [-4.574, 4.435, 7.065], [-7.588, 4.401, 7.087], [-3.092, 1.442, 7.765], [-6.084, 1.432, 7.826], [-9.066, 1.439, 7.789], [-1.53, 1.462, 8.681], [-4.582, 1.374, 8.88], [-7.572, 1.563, 8.89], [-1.493, 4.32, 8.938], [-4.581, 4.374, 9.056], [-7.573, 4.29, 9.092], [-3.002, 4.267, 10.012], [-6.063, 4.349, 10.167], [-9.133, 4.413, 10.091], [-1.538, 1.433, 10.543], [-0.031, 0.323, 10.659], [-3.018, 2.586, 10.674], [-4.545, 1.424, 10.781], [-7.622, 1.471, 10.794], [-2.72, 5.8, 11.028], [-0.348, 2.845, 11.047], [-6.168, 0.145, 11.131], [-5.984, 2.751, 11.142], [-8.289, 4.416, 12.45], [-4.149, 4.364, 12.478], [-4.026, 1.372, 12.591], [-7.978, 1.599, 12.634], [-0.216, 2.911, 13.15], [-2.903, 5.667, 13.143], [-7.192, 5.726, 13.29], [-5.037, 2.868, 13.291], [-1.35, 1.236, 13.8], [-1.755, 4.127, 13.812], [-6.273, 4.155, 14.049], [-5.967, 1.234, 14.095], [-8.191, 5.562, 14.922], [-4.047, 2.675, 14.938], [-3.59, 5.564, 14.948], [-8.67, 2.744, 14.967], [-0.453, 1.061, 15.601], [-2.655, 3.942, 15.629], [-7.24, 3.951, 15.717], [-4.96, 1.036, 15.718], [-1.794, 2.28, 16.386], [-6.288, 2.331, 16.465], [-1.331, 5.21, 16.376], [-5.891, 5.218, 16.47], [-3.598, 3.77, 17.383], [-8.177, 3.783, 17.416], [-4.014, 0.856, 17.429], [-8.616, 0.886, 17.357], [-0.43, 5.066, 18.122], [-4.941, 5.035, 18.173], [-2.684, 2.132, 18.156], [-7.243, 2.139, 18.149], [-1.771, 0.505, 18.928], [-6.302, 0.508, 18.885], [-1.347, 3.419, 18.866], [-5.87, 3.402, 18.935], [-3.586, 1.99, 19.917], [-8.2, 1.952, 19.834], [-4.05, 4.89, 19.923], [-8.596, 4.873, 19.823]]}, "structure_relaxed_in_r2scan": {"lattice_angstrom": [[0.0, 5.808, 0.0], [-9.115, 0.0, 0.0], [2.284, 2.724, 36.309]], "species": ["Rh", "Rh", "Rh", "Rh", "O", "O", "O", "O", "O", "O", "O", "O", "Rh", "Rh", "Rh", "Rh", "O", "O", "O", "O", "O", "O", "O", "O", "Ga", "Ga", "O", "O", "Ga", "Ga", "Ga", "Ga", "O", "O", "O", "O", "O", "O", "Ga", "Ga", "Ga", "Ga", "Ga", "Ga", "O", "O", "O", "O", "O", "O", "O", "O", "O", "O", "O", "O", "Ga", "Ga", "Ga", "Ga", "Ga", "Ga", "O", "O", "O", "O", "O", "O", "Ga", "Ga", "Ga", "Ga", "Ga", "Ga", "O", "O", "O", "O", "O", "O", "O", "O", "O", "O", "O", "O", "Ga", "Ga", "Ga", "Ga", "Ga", "Ga", "O", "O", "O", "O", "O", "O", "Ga", "Ga", "Ga", "Ga", "Ga", "Ga", "O", "O", "O", "O", "O", "O", "O", "O", "O", "O", "O", "O", "Ga", "Ga", "Ga", "Ga", "Ga", "Ga", "O", "O", "O", "O", "O", "O", "Ga", "Ga", "Ga", "Ga", "O", "O", "Ga", "Ga", "O", "O", "O", "O", "O", "O", "O", "O", "Rh", "Rh", "Rh", "Rh", "O", "O", "O", "O", "O", "O", "O", "O", "Rh", "Rh", "Rh", "Rh", "O", "O", "O", "O", "O", "O", "O", "O", "Rh", "Rh", "Rh", "Rh", "O", "O", "O", "O", "O", "O", "O", "O"], "cartesian_positions_angstrom": [[-0.43, 3.367, -15.726], [-2.71, 0.465, -15.74], [-7.213, 0.459, -15.646], [-5.023, 3.35, -15.627], [-4.134, 1.665, -14.994], [-8.134, 4.629, -14.984], [-8.63, 1.715, -14.968], [-3.633, 4.637, -14.956], [-1.401, 3.179, -14.077], [-1.751, 0.258, -14.056], [-6.32, 0.27, -13.828], [-5.909, 3.167, -13.82], [-0.482, 1.524, -13.306], [-2.662, 4.478, -13.306], [-7.477, 4.527, -13.163], [-4.776, 1.48, -13.166], [-3.434, 2.801, -12.65], [-8.539, 2.976, -12.606], [-8.717, 0.019, -12.52], [-3.794, -0.051, -12.493], [-1.429, 1.633, -11.151], [-1.609, 4.24, -11.146], [-4.858, 1.554, -11.012], [-7.323, 4.369, -10.997], [-3.072, 2.906, -10.805], [-9.08, 2.959, -10.794], [-7.563, 1.778, -10.662], [-4.593, 4.068, -10.648], [-6.093, 2.947, -10.541], [-4.571, -0.028, -10.067], [-1.501, 0.032, -10.169], [-7.558, 0.106, -9.986], [-3.002, 0.082, -9.077], [-0.029, 0.018, -9.04], [-6.047, 0.057, -8.921], [-3.014, 2.827, -8.891], [-0.022, 3.004, -8.884], [-6.086, 2.921, -8.675], [-1.525, 2.952, -7.833], [-4.507, 2.947, -7.79], [-7.65, 2.944, -7.765], [-3.026, -0.019, -7.081], [-0.015, 5.76, -7.058], [-6.066, 5.733, -7.032], [-1.536, 4.56, -6.972], [-4.505, 4.562, -6.949], [-7.625, 4.562, -6.924], [-1.509, 1.355, -6.884], [-7.641, 1.334, -6.86], [-4.52, 1.342, -6.856], [-3.026, 0.168, -5.035], [-0.013, 0.164, -5.032], [-6.074, 0.161, -5.047], [-3.038, 2.77, -4.931], [0.0, 2.77, -4.931], [-6.076, 2.77, -4.931], [-1.519, 1.561, -4.864], [-7.596, 1.561, -4.864], [-4.557, 1.561, -4.864], [-3.038, 4.38, -4.054], [0.0, 4.38, -4.054], [-6.076, 4.38, -4.054], [-1.519, 4.423, -3.02], [-7.596, 4.423, -3.02], [-4.557, 4.423, -3.02], [-1.519, 1.426, -2.931], [-7.596, 1.426, -2.931], [-4.557, 1.426, -2.931], [0.0, 1.469, -1.897], [-6.076, 1.469, -1.897], [-3.038, 1.469, -1.897], [-1.519, 4.288, -1.087], [-7.596, 4.288, -1.087], [-4.557, 4.288, -1.087], [0.0, 3.079, -1.02], [-6.076, 3.079, -1.02], [-3.038, 3.079, -1.02], [0.0, 5.69, -0.913], [-6.076, 5.69, -0.913], [-3.038, 5.69, -0.913], [-1.519, 4.504, 0.913], [-7.596, 4.504, 0.913], [-4.557, 4.504, 0.913], [-1.519, 1.308, 1.02], [-7.596, 1.308, 1.02], [-4.557, 1.308, 1.02], [0.0, 0.099, 1.087], [-6.076, 0.099, 1.087], [-3.038, 0.099, 1.087], [-1.519, 2.918, 1.897], [-7.596, 2.918, 1.897], [-4.557, 2.918, 1.897], [0.0, 2.961, 2.931], [-6.076, 2.961, 2.931], [-3.038, 2.961, 2.931], [0.0, 5.772, 3.02], [-6.076, 5.772, 3.02], [-3.038, 5.772, 3.02], [-7.596, 0.006, 4.054], [-4.557, 0.006, 4.054], [-1.519, 0.006, 4.054], [0.0, 2.826, 4.864], [-6.076, 2.826, 4.864], [-3.038, 2.826, 4.864], [-7.596, 1.616, 4.931], [-4.557, 1.616, 4.931], [-1.519, 1.616, 4.931], [-7.582, 4.22, 5.034], [-4.57, 4.223, 5.032], [-1.516, 4.226, 5.046], [-9.076, 3.045, 6.855], [-3.082, 3.054, 6.86], [-6.065, 3.033, 6.884], [-3.066, 5.634, 6.924], [-9.06, 5.633, 6.947], [-6.092, 5.636, 6.97], [-1.506, 4.463, 7.03], [-4.571, 4.436, 7.057], [-7.581, 4.407, 7.08], [-3.091, 1.444, 7.765], [-6.08, 1.435, 7.833], [-9.062, 1.44, 7.789], [-1.526, 1.468, 8.674], [-4.578, 1.386, 8.883], [-7.569, 1.563, 8.89], [-1.488, 4.334, 8.92], [-4.585, 4.373, 9.04], [-7.557, 4.309, 9.075], [-2.998, 4.287, 9.985], [-6.057, 4.363, 10.169], [-9.126, 4.422, 10.064], [-1.532, 1.446, 10.541], [-0.032, 0.324, 10.651], [-3.002, 2.614, 10.658], [-4.521, 1.436, 10.792], [-7.628, 1.49, 10.805], [-2.761, 5.832, 10.996], [-0.294, 2.838, 11.008], [-6.164, 0.155, 11.145], [-5.983, 2.762, 11.15], [-8.349, 4.448, 12.496], [-4.155, 4.375, 12.514], [-3.978, 1.419, 12.602], [-7.988, 1.596, 12.652], [-0.217, 2.918, 13.165], [-2.918, 5.674, 13.16], [-7.214, 5.728, 13.304], [-5.034, 2.87, 13.303], [-1.353, 1.23, 13.815], [-1.765, 4.127, 13.828], [-6.302, 4.138, 14.048], [-5.949, 1.216, 14.077], [-8.179, 5.575, 14.958], [-4.063, 2.676, 14.962], [-3.579, 5.568, 14.979], [-8.7, 2.742, 14.997], [-0.471, 1.051, 15.621], [-2.66, 3.932, 15.649], [-7.255, 3.937, 15.732], [-4.974, 1.024, 15.726], [-1.815, 2.265, 16.391], [-6.326, 2.298, 16.458], [-1.329, 5.187, 16.381], [-5.88, 5.187, 16.462], [-3.585, 3.753, 17.403], [-8.168, 3.77, 17.436], [-4.047, 0.84, 17.444], [-8.656, 0.876, 17.38], [-0.442, 5.034, 18.128], [-4.95, 4.999, 18.173], [-2.696, 2.1, 18.158], [-7.254, 2.106, 18.154], [-1.809, 0.456, 18.912], [-6.334, 0.452, 18.874], [-1.338, 3.369, 18.855], [-5.853, 3.345, 18.919], [-3.586, 1.942, 19.919], [-8.189, 1.917, 19.846], [-4.067, 4.841, 19.921], [-8.63, 4.835, 19.84]]}}, {"contact_face": "(101)", "contact_strains_percent": [6.7, 1.6], "area_angstrom2": 52.9, "formula": "Ga48O112Rh20", "electron_barrier_eV": 1.64, "hole_barrier_eV": 2.55, "interface_energy_J_per_m2": 1.48, "k_mesh": [6, 4, 1], "largest_force_eV_per_angstrom": 0.1, "relaxation_settled": true, "thickest_mixed_layer_angstrom": 0.0, "contact_atoms": 60, "contact_atoms_over_3.6_angstrom_from_the_semiconductors": 36, "structure_from_the_learned_potential": {"lattice_angstrom": [[0.0, 5.808, 0.0], [-9.115, 0.0, 0.0], [-0.792, -2.925, 36.305]], "species": ["Rh", "Rh", "Rh", "Rh", "O", "O", "O", "O", "O", "O", "O", "O", "Rh", "Rh", "Rh", "Rh", "O", "O", "O", "O", "O", "O", "O", "O", "Ga", "Ga", "O", "O", "Ga", "Ga", "Ga", "Ga", "O", "O", "O", "O", "O", "O", "Ga", "Ga", "Ga", "Ga", "Ga", "Ga", "O", "O", "O", "O", "O", "O", "O", "O", "O", "O", "O", "O", "Ga", "Ga", "Ga", "Ga", "Ga", "Ga", "O", "O", "O", "O", "O", "O", "Ga", "Ga", "Ga", "Ga", "Ga", "Ga", "O", "O", "O", "O", "O", "O", "O", "O", "O", "O", "O", "O", "Ga", "Ga", "Ga", "Ga", "Ga", "Ga", "O", "O", "O", "O", "O", "O", "Ga", "Ga", "Ga", "Ga", "Ga", "Ga", "O", "O", "O", "O", "O", "O", "O", "O", "O", "O", "O", "O", "Ga", "Ga", "Ga", "Ga", "Ga", "Ga", "O", "O", "O", "O", "O", "O", "Ga", "Ga", "Ga", "Ga", "O", "O", "Ga", "Ga", "O", "O", "O", "O", "O", "O", "O", "O", "Rh", "Rh", "Rh", "Rh", "O", "O", "O", "O", "O", "O", "O", "O", "Rh", "Rh", "Rh", "Rh", "O", "O", "O", "O", "O", "O", "O", "O", "Rh", "Rh", "Rh", "Rh", "O", "O", "O", "O", "O", "O", "O", "O"], "cartesian_positions_angstrom": [[-8.72, 2.55, -15.728], [-6.443, 5.469, -15.721], [-1.911, 5.46, -15.631], [-4.114, 2.579, -15.607], [-5.018, 4.259, -14.968], [-0.98, 1.274, -14.956], [-0.529, 4.182, -14.94], [-5.497, 1.276, -14.93], [-7.713, 2.747, -14.103], [-7.414, 5.672, -14.058], [-2.817, 5.646, -13.819], [-3.22, 2.75, -13.804], [-8.644, 4.378, -13.3], [-6.488, 1.432, -13.292], [-4.349, 4.425, -13.156], [-1.656, 1.372, -13.147], [-5.703, 3.114, -12.635], [-0.54, 2.889, -12.589], [-0.424, 0.057, -12.486], [-5.399, 0.114, -12.453], [-7.507, 1.64, -11.15], [-7.687, 4.246, -11.121], [-4.196, 4.36, -11.054], [-1.827, 1.508, -11.023], [-6.062, 2.965, -10.796], [-0.021, 2.921, -10.78], [-4.523, 1.832, -10.694], [-1.535, 4.094, -10.637], [-3.02, 2.941, -10.544], [-4.537, 0.12, -10.1], [-7.605, 0.047, -10.167], [-1.554, -0.024, -10.002], [-6.094, 0.011, -9.093], [-9.086, 0.104, -9.057], [-3.068, 0.066, -8.939], [-6.099, 3.006, -8.89], [-9.086, 2.825, -8.88], [-3.033, 2.916, -8.681], [-7.591, 2.955, -7.824], [-4.605, 2.942, -7.781], [-1.464, 2.95, -7.775], [-6.085, 5.761, -7.084], [-9.1, -0.014, -7.072], [-3.048, 5.736, -7.044], [-7.607, 4.567, -6.975], [-1.476, 4.576, -6.964], [-4.591, 4.553, -6.924], [-7.577, 1.357, -6.886], [-4.607, 1.337, -6.866], [-1.485, 1.346, -6.854], [-3.038, 0.155, -5.057], [0.013, 0.162, -5.042], [-6.088, 0.158, -5.044], [-3.038, 2.77, -4.931], [0.0, 2.77, -4.931], [-6.076, 2.77, -4.931], [-1.519, 1.561, -4.864], [-7.596, 1.561, -4.864], [-4.557, 1.561, -4.864], [-3.038, 4.38, -4.054], [0.0, 4.38, -4.054], [-6.076, 4.38, -4.054], [-1.519, 4.423, -3.02], [-7.596, 4.423, -3.02], [-4.557, 4.423, -3.02], [-1.519, 1.426, -2.931], [-7.596, 1.426, -2.931], [-4.557, 1.426, -2.931], [0.0, 1.469, -1.897], [-6.076, 1.469, -1.897], [-3.038, 1.469, -1.897], [-1.519, 4.288, -1.087], [-7.596, 4.288, -1.087], [-4.557, 4.288, -1.087], [0.0, 3.079, -1.02], [-6.076, 3.079, -1.02], [-3.038, 3.079, -1.02], [0.0, 5.69, -0.913], [-6.076, 5.69, -0.913], [-3.038, 5.69, -0.913], [-1.519, 4.504, 0.913], [-7.596, 4.504, 0.913], [-4.557, 4.504, 0.913], [-1.519, 1.308, 1.02], [-7.596, 1.308, 1.02], [-4.557, 1.308, 1.02], [0.0, 0.099, 1.087], [-6.076, 0.099, 1.087], [-3.038, 0.099, 1.087], [-1.519, 2.918, 1.897], [-7.596, 2.918, 1.897], [-4.557, 2.918, 1.897], [0.0, 2.961, 2.931], [-6.076, 2.961, 2.931], [-3.038, 2.961, 2.931], [0.0, 5.772, 3.02], [-6.076, 5.772, 3.02], [-3.038, 5.772, 3.02], [-7.596, 0.006, 4.054], [-4.557, 0.006, 4.054], [-1.519, 0.006, 4.054], [0.0, 2.826, 4.864], [-6.076, 2.826, 4.864], [-3.038, 2.826, 4.864], [-7.596, 1.616, 4.931], [-4.557, 1.616, 4.931], [-1.519, 1.616, 4.931], [-7.584, 4.228, 5.044], [-4.57, 4.224, 5.042], [-1.519, 4.232, 5.058], [-3.072, 3.041, 6.855], [-9.065, 3.05, 6.867], [-6.094, 3.029, 6.886], [-9.081, 5.642, 6.926], [-3.082, 5.618, 6.966], [-6.065, 5.628, 6.976], [-1.511, 4.46, 7.044], [-4.574, 4.401, 7.072], [-7.589, 4.434, 7.084], [-3.094, 1.438, 7.774], [-9.066, 1.446, 7.782], [-6.08, 1.432, 7.825], [-1.525, 1.471, 8.678], [-4.585, 1.558, 8.881], [-7.572, 1.379, 8.89], [-1.491, 4.32, 8.939], [-4.585, 4.281, 9.058], [-7.576, 4.375, 9.092], [-3.003, 4.412, 10.005], [-6.065, 4.335, 10.169], [-0.019, 4.267, 10.099], [-1.539, 1.449, 10.542], [-3.02, 0.295, 10.641], [-0.035, 2.556, 10.69], [-4.541, 1.463, 10.78], [-7.619, 1.414, 10.796], [-2.724, 2.884, 11.03], [-0.352, 5.842, 11.042], [-5.985, 0.135, 11.126], [-6.171, 2.739, 11.147], [-8.281, 4.271, 12.448], [-4.138, 4.326, 12.474], [-4.02, 1.499, 12.587], [-7.97, 1.273, 12.635], [-2.899, 3.017, 13.144], [-0.212, 5.773, 13.15], [-7.186, 2.959, 13.289], [-5.03, 5.817, 13.292], [-1.347, 1.636, 13.799], [-1.743, 4.553, 13.813], [-6.259, 4.525, 14.052], [-5.964, 1.64, 14.098], [-8.185, 3.124, 14.922], [-4.04, 0.2, 14.937], [-3.586, 3.121, 14.948], [-8.663, 0.129, 14.966], [-0.445, 1.814, 15.6], [-2.648, 4.74, 15.628], [-7.232, 4.73, 15.718], [-4.954, 1.842, 15.721], [-6.279, 0.542, 16.465], [-1.786, 0.592, 16.385], [-5.886, 3.464, 16.476], [-1.323, 3.471, 16.376], [-3.595, 4.917, 17.379], [-8.168, 4.902, 17.416], [-4.008, 2.018, 17.432], [-8.607, 1.987, 17.353], [-4.932, 3.657, 18.179], [-0.419, 3.619, 18.121], [-7.233, 0.733, 18.151], [-2.676, 0.733, 18.151], [-6.302, 2.375, 18.881], [-1.762, 2.362, 18.918], [-5.864, 5.285, 18.946], [-1.348, 5.254, 18.868], [-3.57, 0.877, 19.913], [-8.194, 0.927, 19.831], [-4.033, 3.802, 19.926], [-8.585, 3.806, 19.825]]}, "structure_relaxed_in_r2scan": {"lattice_angstrom": [[0.0, 5.808, 0.0], [-9.115, 0.0, 0.0], [-0.826, -2.842, 36.31]], "species": ["Rh", "Rh", "Rh", "Rh", "O", "O", "O", "O", "O", "O", "O", "O", "Rh", "Rh", "Rh", "Rh", "O", "O", "O", "O", "O", "O", "O", "O", "Ga", "Ga", "O", "O", "Ga", "Ga", "Ga", "Ga", "O", "O", "O", "O", "O", "O", "Ga", "Ga", "Ga", "Ga", "Ga", "Ga", "O", "O", "O", "O", "O", "O", "O", "O", "O", "O", "O", "O", "Ga", "Ga", "Ga", "Ga", "Ga", "Ga", "O", "O", "O", "O", "O", "O", "Ga", "Ga", "Ga", "Ga", "Ga", "Ga", "O", "O", "O", "O", "O", "O", "O", "O", "O", "O", "O", "O", "Ga", "Ga", "Ga", "Ga", "Ga", "Ga", "O", "O", "O", "O", "O", "O", "Ga", "Ga", "Ga", "Ga", "Ga", "Ga", "O", "O", "O", "O", "O", "O", "O", "O", "O", "O", "O", "O", "Ga", "Ga", "Ga", "Ga", "Ga", "Ga", "O", "O", "O", "O", "O", "O", "Ga", "Ga", "Ga", "Ga", "O", "O", "Ga", "Ga", "O", "O", "O", "O", "O", "O", "O", "O", "Rh", "Rh", "Rh", "Rh", "O", "O", "O", "O", "O", "O", "O", "O", "Rh", "Rh", "Rh", "Rh", "O", "O", "O", "O", "O", "O", "O", "O", "Rh", "Rh", "Rh", "Rh", "O", "O", "O", "O", "O", "O", "O", "O"], "cartesian_positions_angstrom": [[-8.701, 2.52, -15.732], [-6.42, 5.437, -15.735], [-1.898, 5.433, -15.651], [-4.089, 2.55, -15.624], [-4.978, 4.239, -14.997], [-0.979, 1.259, -14.982], [-0.501, 4.17, -14.964], [-5.497, 1.267, -14.962], [-7.728, 2.716, -14.081], [-7.377, 5.64, -14.054], [-2.795, 5.628, -13.831], [-3.207, 2.728, -13.818], [-8.642, 4.368, -13.308], [-6.463, 1.42, -13.307], [-4.343, 4.418, -13.168], [-1.641, 1.366, -13.161], [-5.69, 3.098, -12.656], [-0.586, 2.922, -12.599], [-0.405, 0.064, -12.516], [-5.33, 0.136, -12.5], [-7.505, 1.649, -11.163], [-7.686, 4.257, -11.136], [-4.264, 4.338, -11.003], [-1.8, 1.522, -11.007], [-6.044, 2.984, -10.808], [-0.036, 2.931, -10.792], [-4.523, 1.822, -10.679], [-1.554, 4.11, -10.631], [-3.028, 2.942, -10.543], [-4.545, 0.12, -10.068], [-7.612, 0.059, -10.171], [-1.558, -0.014, -9.985], [-6.112, 0.025, -9.074], [-9.086, 0.098, -9.045], [-3.07, 0.07, -8.922], [-6.102, 3.008, -8.891], [-9.092, 2.838, -8.886], [-3.035, 2.917, -8.676], [-7.595, 2.956, -7.833], [-4.61, 2.943, -7.783], [-1.466, 2.952, -7.775], [-6.092, 5.763, -7.077], [-9.102, -0.016, -7.065], [-3.051, 5.737, -7.034], [-7.611, 4.565, -6.973], [-1.479, 4.576, -6.956], [-4.597, 4.556, -6.926], [-7.584, 1.358, -6.884], [-4.608, 1.337, -6.862], [-1.486, 1.345, -6.852], [-3.04, 0.161, -5.048], [0.011, 0.168, -5.033], [-6.09, 0.164, -5.035], [-3.038, 2.77, -4.931], [0.0, 2.77, -4.931], [-6.076, 2.77, -4.931], [-1.519, 1.561, -4.864], [-7.596, 1.561, -4.864], [-4.557, 1.561, -4.864], [-3.038, 4.38, -4.054], [0.0, 4.38, -4.054], [-6.076, 4.38, -4.054], [-1.519, 4.423, -3.02], [-7.596, 4.423, -3.02], [-4.557, 4.423, -3.02], [-1.519, 1.426, -2.931], [-7.596, 1.426, -2.931], [-4.557, 1.426, -2.931], [0.0, 1.469, -1.897], [-6.076, 1.469, -1.897], [-3.038, 1.469, -1.897], [-1.519, 4.288, -1.087], [-7.596, 4.288, -1.087], [-4.557, 4.288, -1.087], [0.0, 3.079, -1.02], [-6.076, 3.079, -1.02], [-3.038, 3.079, -1.02], [0.0, 5.69, -0.913], [-6.076, 5.69, -0.913], [-3.038, 5.69, -0.913], [-1.519, 4.504, 0.913], [-7.596, 4.504, 0.913], [-4.557, 4.504, 0.913], [-1.519, 1.308, 1.02], [-7.596, 1.308, 1.02], [-4.557, 1.308, 1.02], [0.0, 0.099, 1.087], [-6.076, 0.099, 1.087], [-3.038, 0.099, 1.087], [-1.519, 2.918, 1.897], [-7.596, 2.918, 1.897], [-4.557, 2.918, 1.897], [0.0, 2.961, 2.931], [-6.076, 2.961, 2.931], [-3.038, 2.961, 2.931], [0.0, 5.772, 3.02], [-6.076, 5.772, 3.02], [-3.038, 5.772, 3.02], [-7.596, 0.006, 4.054], [-4.557, 0.006, 4.054], [-1.519, 0.006, 4.054], [0.0, 2.826, 4.864], [-6.076, 2.826, 4.864], [-3.038, 2.826, 4.864], [-7.596, 1.616, 4.931], [-4.557, 1.616, 4.931], [-1.519, 1.616, 4.931], [-7.582, 4.223, 5.034], [-4.568, 4.219, 5.032], [-1.518, 4.225, 5.048], [-3.071, 3.039, 6.852], [-9.063, 3.047, 6.861], [-6.088, 3.026, 6.884], [-9.074, 5.636, 6.925], [-3.078, 5.615, 6.955], [-6.06, 5.626, 6.972], [-1.506, 4.455, 7.034], [-4.569, 4.399, 7.065], [-7.58, 4.428, 7.077], [-3.091, 1.431, 7.774], [-9.061, 1.44, 7.781], [-6.076, 1.427, 7.832], [-1.521, 1.464, 8.674], [-4.58, 1.544, 8.884], [-7.57, 1.374, 8.889], [-1.487, 4.309, 8.921], [-4.586, 4.281, 9.044], [-7.559, 4.354, 9.074], [-2.998, 4.392, 9.984], [-6.058, 4.318, 10.17], [-0.011, 4.257, 10.068], [-1.528, 1.435, 10.541], [-3.003, 0.268, 10.629], [-0.033, 2.556, 10.678], [-4.52, 1.446, 10.791], [-7.626, 1.393, 10.806], [-2.755, 2.854, 11.005], [-0.291, 5.847, 11.002], [-5.984, 0.12, 11.135], [-6.165, 2.728, 11.162], [-8.338, 4.24, 12.498], [-4.148, 4.311, 12.513], [-3.968, 1.452, 12.597], [-7.979, 1.277, 12.654], [-2.913, 3.008, 13.158], [-0.211, 5.765, 13.167], [-7.205, 2.955, 13.303], [-5.027, 5.814, 13.305], [-1.346, 1.646, 13.816], [-1.758, 4.555, 13.826], [-6.291, 4.543, 14.05], [-5.941, 1.658, 14.079], [-8.17, 3.106, 14.96], [-4.054, 0.201, 14.962], [-3.574, 3.116, 14.979], [-8.691, 0.133, 14.996], [-0.463, 1.824, 15.621], [-2.653, 4.748, 15.648], [-7.246, 4.744, 15.732], [-4.965, 1.853, 15.729], [-6.319, 0.576, 16.458], [-1.807, 0.607, 16.389], [-5.876, 3.495, 16.468], [-1.323, 3.493, 16.382], [-3.58, 4.928, 17.402], [-8.159, 4.911, 17.437], [-4.041, 2.034, 17.448], [-8.648, 1.998, 17.38], [-4.943, 3.691, 18.179], [-0.433, 3.65, 18.128], [-7.246, 0.766, 18.154], [-2.688, 0.766, 18.154], [-6.334, 2.43, 18.869], [-1.799, 2.412, 18.905], [-5.845, 5.342, 18.928], [-1.336, 5.306, 18.859], [-3.574, 0.926, 19.916], [-8.176, 0.958, 19.847], [-4.054, 3.848, 19.925], [-8.617, 3.845, 19.839]]}}, {"contact_face": "(100)", "contact_strains_percent": [1.6, -5.9], "area_angstrom2": 52.9, "formula": "Ga47O127Rh28", "electron_barrier_eV": 2.45, "hole_barrier_eV": 1.74, "interface_energy_J_per_m2": 1.85, "rough_electron_barriers_at_the_semiconductors_upper_and_lower_faces_from_the_field_in_its_middle_eV": [1.69, 3.21], "k_mesh": [6, 4, 1], "largest_force_eV_per_angstrom": 0.172, "relaxation_settled": true, "thickest_mixed_layer_angstrom": 0.0, "contact_atoms": 84, "contact_atoms_over_3.6_angstrom_from_the_semiconductors": 59, "structure_from_the_learned_potential": {"lattice_angstrom": [[0.0, 5.808, 0.0], [-9.115, 0.0, 0.0], [-1.257, 1.469, 39.914]], "species": ["Rh", "Rh", "Rh", "Rh", "O", "O", "O", "O", "O", "O", "O", "O", "Rh", "Rh", "Rh", "Rh", "O", "O", "O", "O", "O", "O", "O", "O", "Ga", "Ga", "Ga", "Ga", "Ga", "O", "O", "O", "O", "O", "O", "O", "Ga", "Ga", "Ga", "Ga", "Ga", "Ga", "O", "O", "O", "O", "O", "O", "O", "O", "O", "O", "O", "O", "Ga", "Ga", "Ga", "Ga", "Ga", "Ga", "O", "O", "O", "O", "O", "O", "Ga", "Ga", "Ga", "Ga", "Ga", "Ga", "O", "O", "O", "O", "O", "O", "O", "O", "O", "O", "O", "O", "Ga", "Ga", "Ga", "Ga", "Ga", "Ga", "O", "O", "O", "O", "O", "O", "Ga", "Ga", "Ga", "Ga", "Ga", "Ga", "O", "O", "O", "O", "O", "O", "O", "O", "O", "O", "O", "O", "Ga", "Ga", "Ga", "Ga", "Ga", "Ga", "O", "O", "O", "O", "O", "O", "Ga", "Ga", "Ga", "O", "Ga", "O", "Ga", "Ga", "O", "O", "O", "O", "O", "O", "O", "O", "Rh", "Rh", "Rh", "Rh", "O", "O", "O", "O", "O", "O", "O", "O", "Rh", "Rh", "Rh", "Rh", "O", "O", "O", "O", "O", "O", "O", "O", "Rh", "Rh", "Rh", "Rh", "O", "O", "O", "O", "O", "O", "O", "O", "Rh", "Rh", "Rh", "Rh", "O", "O", "O", "O", "O", "O", "O", "O", "Rh", "Rh", "Rh", "Rh", "O", "O", "O", "O", "O", "O", "O", "O"], "cartesian_positions_angstrom": [[-7.381, -0.038, -15.142], [-7.382, 2.866, -15.148], [-2.827, 2.865, -15.12], [-2.848, -0.036, -15.108], [-6.357, 1.406, -14.358], [-6.352, 4.319, -14.356], [-1.783, 4.341, -14.354], [-1.79, 1.399, -14.34], [-8.627, 2.871, -13.653], [-8.582, -0.038, -13.625], [-4.103, -0.05, -13.614], [-4.038, 2.844, -13.593], [-0.525, 4.341, -12.85], [-0.511, 1.399, -12.854], [-5.123, 4.285, -12.811], [-5.148, 1.405, -12.808], [-6.105, 2.856, -12.092], [-1.587, 2.906, -12.153], [-1.495, -0.044, -11.847], [-6.06, -0.082, -11.8], [-8.273, 1.361, -11.331], [-8.462, 4.28, -11.218], [-3.976, 4.304, -11.215], [-4.031, 1.372, -11.205], [-2.998, 2.81, -10.699], [-7.534, -0.102, -10.368], [-8.811, 2.745, -10.293], [-4.552, 5.728, -10.121], [-1.437, 0.225, -9.956], [-1.428, 2.06, -9.962], [-6.113, -0.029, -9.131], [-3.022, 0.014, -9.034], [-8.976, 0.026, -9.024], [-6.171, 2.886, -8.834], [-3.19, 3.114, -8.823], [-8.95, 3.137, -8.543], [-1.573, 2.906, -7.907], [-4.683, 2.974, -7.831], [-7.444, 2.999, -7.568], [-6.069, 0.008, -7.074], [-9.108, 5.716, -7.064], [-3.04, 5.728, -7.062], [-1.532, 4.532, -6.983], [-4.598, 4.589, -6.932], [-1.535, 1.332, -6.909], [-4.567, 1.353, -6.88], [-7.576, 1.323, -6.806], [-7.538, 4.623, -6.763], [-3.031, 0.16, -5.039], [-0.036, 0.164, -5.031], [-6.045, 0.189, -4.981], [-3.038, 2.77, -4.931], [0.0, 2.77, -4.931], [-6.076, 2.77, -4.931], [-1.519, 1.561, -4.864], [-7.596, 1.561, -4.864], [-4.557, 1.561, -4.864], [-3.038, 4.38, -4.054], [0.0, 4.38, -4.054], [-6.076, 4.38, -4.054], [-1.519, 4.423, -3.02], [-7.596, 4.423, -3.02], [-4.557, 4.423, -3.02], [-1.519, 1.426, -2.931], [-7.596, 1.426, -2.931], [-4.557, 1.426, -2.931], [0.0, 1.469, -1.897], [-6.076, 1.469, -1.897], [-3.038, 1.469, -1.897], [-1.519, 4.288, -1.087], [-7.596, 4.288, -1.087], [-4.557, 4.288, -1.087], [0.0, 3.079, -1.02], [-6.076, 3.079, -1.02], [-3.038, 3.079, -1.02], [0.0, 5.69, -0.913], [-6.076, 5.69, -0.913], [-3.038, 5.69, -0.913], [-1.519, 4.504, 0.913], [-7.596, 4.504, 0.913], [-4.557, 4.504, 0.913], [-1.519, 1.308, 1.02], [-7.596, 1.308, 1.02], [-4.557, 1.308, 1.02], [0.0, 0.099, 1.087], [-6.076, 0.099, 1.087], [-3.038, 0.099, 1.087], [-1.519, 2.918, 1.897], [-7.596, 2.918, 1.897], [-4.557, 2.918, 1.897], [0.0, 2.961, 2.931], [-6.076, 2.961, 2.931], [-3.038, 2.961, 2.931], [0.0, 5.772, 3.02], [-6.076, 5.772, 3.02], [-3.038, 5.772, 3.02], [-7.596, 0.006, 4.054], [-4.557, 0.006, 4.054], [-1.519, 0.006, 4.054], [0.0, 2.826, 4.864], [-6.076, 2.826, 4.864], [-3.038, 2.826, 4.864], [-7.596, 1.616, 4.931], [-4.557, 1.616, 4.931], [-1.519, 1.616, 4.931], [-7.589, 4.233, 5.057], [-4.55, 4.224, 5.034], [-1.534, 4.232, 5.057], [-0.016, 3.05, 6.861], [-6.015, 3.037, 6.866], [-3.079, 3.029, 6.886], [-6.02, 5.638, 6.941], [-0.018, 5.628, 6.962], [-3.082, 5.643, 6.97], [-7.581, 4.46, 7.034], [-1.548, 4.441, 7.062], [-4.552, 4.41, 7.082], [-5.999, 1.439, 7.794], [-0.01, 1.448, 7.789], [-3.08, 1.439, 7.84], [-7.543, 1.466, 8.714], [-1.554, 1.472, 8.804], [-7.533, 4.316, 8.924], [-4.555, 1.469, 8.996], [-1.614, 4.323, 8.996], [-4.557, 4.335, 9.144], [-0.001, 4.342, 9.912], [-6.126, 4.342, 10.111], [-3.022, 4.343, 10.198], [-9.054, 0.178, 10.624], [-7.665, 1.444, 10.582], [-9.051, 2.71, 10.653], [-1.391, 1.444, 10.685], [-4.461, 1.444, 10.914], [-6.316, 0.135, 11.064], [-6.317, 2.748, 11.074], [-2.96, 0.148, 11.149], [-2.959, 2.739, 11.169], [-1.087, 4.345, 12.347], [-0.914, 1.436, 12.535], [-5.014, 4.344, 12.577], [-4.889, 1.438, 12.728], [-6.098, 5.782, 13.206], [-6.098, 2.902, 13.206], [-1.909, 2.911, 13.281], [-1.908, 5.773, 13.285], [-7.382, 4.341, 13.767], [-7.345, 1.437, 13.779], [-3.016, 4.34, 14.035], [-2.867, 1.438, 14.123], [-0.613, 2.907, 14.716], [-0.612, 5.773, 14.717], [-5.232, 5.782, 14.918], [-5.232, 2.896, 14.919], [-8.591, 1.437, 15.386], [-8.581, 4.341, 15.395], [-4.104, 1.436, 15.608], [-4.123, 4.339, 15.616], [-3.04, 2.894, 16.351], [-7.555, 2.885, 16.225], [-3.04, 5.785, 16.351], [-7.555, 5.794, 16.225], [-5.316, 4.339, 17.148], [-0.708, 4.34, 17.014], [-5.32, 1.435, 17.133], [-0.721, 1.436, 16.998], [-6.402, 2.885, 17.845], [-1.763, 2.888, 17.819], [-6.403, 5.792, 17.845], [-1.762, 5.79, 17.819], [-2.812, 4.339, 18.623], [-7.456, 4.338, 18.607], [-2.818, 1.435, 18.618], [-7.46, 1.434, 18.605], [-5.157, 2.885, 19.378], [-0.565, 2.885, 19.36], [-5.158, 5.791, 19.377], [-0.565, 5.791, 19.36], [-4.082, 4.339, 20.137], [-8.646, 4.339, 20.154], [-4.082, 1.435, 20.138], [-8.646, 1.434, 20.155], [-3.041, 2.886, 20.93], [-7.596, 2.885, 20.937], [-3.041, 5.79, 20.931], [-7.596, 5.79, 20.937], [-5.307, 4.336, 21.672], [-0.772, 4.338, 21.675], [-5.308, 1.433, 21.674], [-0.774, 1.433, 21.674], [-6.355, 2.884, 22.458], [-1.819, 2.884, 22.462], [-6.354, 5.786, 22.459], [-1.819, 5.789, 22.463], [-2.857, 4.336, 23.251], [-7.405, 4.335, 23.237], [-2.872, 1.434, 23.255], [-7.404, 1.43, 23.243], [-5.141, 2.888, 24.0], [-0.575, 2.882, 23.979], [-5.138, 5.782, 24.0], [-0.573, 5.789, 23.978]]}, "structure_relaxed_in_r2scan": {"lattice_angstrom": [[0.0, 5.808, 0.0], [-9.115, 0.0, 0.0], [-1.247, 1.478, 39.889]], "species": ["Rh", "Rh", "Rh", "Rh", "O", "O", "O", "O", "O", "O", "O", "O", "Rh", "Rh", "Rh", "Rh", "O", "O", "O", "O", "O", "O", "O", "O", "Ga", "Ga", "Ga", "Ga", "Ga", "O", "O", "O", "O", "O", "O", "O", "Ga", "Ga", "Ga", "Ga", "Ga", "Ga", "O", "O", "O", "O", "O", "O", "O", "O", "O", "O", "O", "O", "Ga", "Ga", "Ga", "Ga", "Ga", "Ga", "O", "O", "O", "O", "O", "O", "Ga", "Ga", "Ga", "Ga", "Ga", "Ga", "O", "O", "O", "O", "O", "O", "O", "O", "O", "O", "O", "O", "Ga", "Ga", "Ga", "Ga", "Ga", "Ga", "O", "O", "O", "O", "O", "O", "Ga", "Ga", "Ga", "Ga", "Ga", "Ga", "O", "O", "O", "O", "O", "O", "O", "O", "O", "O", "O", "O", "Ga", "Ga", "Ga", "Ga", "Ga", "Ga", "O", "O", "O", "O", "O", "O", "Ga", "Ga", "Ga", "O", "Ga", "O", "Ga", "Ga", "O", "O", "O", "O", "O", "O", "O", "O", "Rh", "Rh", "Rh", "Rh", "O", "O", "O", "O", "O", "O", "O", "O", "Rh", "Rh", "Rh", "Rh", "O", "O", "O", "O", "O", "O", "O", "O", "Rh", "Rh", "Rh", "Rh", "O", "O", "O", "O", "O", "O", "O", "O", "Rh", "Rh", "Rh", "Rh", "O", "O", "O", "O", "O", "O", "O", "O", "Rh", "Rh", "Rh", "Rh", "O", "O", "O", "O", "O", "O", "O", "O"], "cartesian_positions_angstrom": [[-7.392, -0.043, -15.144], [-7.392, 2.861, -15.154], [-2.845, 2.86, -15.108], [-2.863, -0.043, -15.107], [-6.423, 1.406, -14.302], [-6.423, 4.31, -14.296], [-1.863, 4.334, -14.284], [-1.877, 1.396, -14.267], [-8.706, 2.864, -13.749], [-8.657, -0.043, -13.685], [-4.174, -0.056, -13.655], [-4.139, 2.843, -13.669], [-0.531, 4.332, -12.862], [-0.525, 1.406, -12.868], [-5.146, 4.275, -12.812], [-5.16, 1.407, -12.809], [-6.083, 2.849, -12.026], [-1.572, 2.91, -12.134], [-1.475, -0.046, -11.85], [-6.063, -0.084, -11.814], [-8.271, 1.364, -11.359], [-8.432, 4.269, -11.246], [-3.949, 4.307, -11.225], [-3.997, 1.357, -11.218], [-3.009, 2.807, -10.674], [-7.529, -0.1, -10.374], [-8.789, 2.745, -10.304], [-4.532, 5.723, -10.12], [-1.433, 0.227, -9.956], [-1.417, 2.062, -9.978], [-6.099, -0.025, -9.144], [-3.011, 0.012, -9.03], [-8.966, 0.03, -9.038], [-6.162, 2.887, -8.844], [-3.185, 3.102, -8.81], [-8.939, 3.132, -8.553], [-1.56, 2.911, -7.904], [-4.685, 2.976, -7.824], [-7.434, 3.0, -7.575], [-6.063, 0.008, -7.073], [-9.098, 5.725, -7.065], [-3.032, 5.735, -7.055], [-1.52, 4.542, -6.998], [-4.589, 4.593, -6.939], [-1.524, 1.333, -6.914], [-4.563, 1.353, -6.883], [-7.571, 1.325, -6.814], [-7.534, 4.624, -6.775], [-3.027, 0.164, -5.037], [-0.034, 0.169, -5.027], [-6.044, 0.192, -4.981], [-3.038, 2.77, -4.931], [0.0, 2.77, -4.931], [-6.076, 2.77, -4.931], [-1.519, 1.561, -4.864], [-7.596, 1.561, -4.864], [-4.557, 1.561, -4.864], [-3.038, 4.38, -4.054], [0.0, 4.38, -4.054], [-6.076, 4.38, -4.054], [-1.519, 4.423, -3.02], [-7.596, 4.423, -3.02], [-4.557, 4.423, -3.02], [-1.519, 1.426, -2.931], [-7.596, 1.426, -2.931], [-4.557, 1.426, -2.931], [0.0, 1.469, -1.897], [-6.076, 1.469, -1.897], [-3.038, 1.469, -1.897], [-1.519, 4.288, -1.087], [-7.596, 4.288, -1.087], [-4.557, 4.288, -1.087], [0.0, 3.079, -1.02], [-6.076, 3.079, -1.02], [-3.038, 3.079, -1.02], [0.0, 5.69, -0.913], [-6.076, 5.69, -0.913], [-3.038, 5.69, -0.913], [-1.519, 4.504, 0.913], [-7.596, 4.504, 0.913], [-4.557, 4.504, 0.913], [-1.519, 1.308, 1.02], [-7.596, 1.308, 1.02], [-4.557, 1.308, 1.02], [0.0, 0.099, 1.087], [-6.076, 0.099, 1.087], [-3.038, 0.099, 1.087], [-1.519, 2.918, 1.897], [-7.596, 2.918, 1.897], [-4.557, 2.918, 1.897], [0.0, 2.961, 2.931], [-6.076, 2.961, 2.931], [-3.038, 2.961, 2.931], [0.0, 5.772, 3.02], [-6.076, 5.772, 3.02], [-3.038, 5.772, 3.02], [-7.596, 0.006, 4.054], [-4.557, 0.006, 4.054], [-1.519, 0.006, 4.054], [0.0, 2.826, 4.864], [-6.076, 2.826, 4.864], [-3.038, 2.826, 4.864], [-7.596, 1.616, 4.931], [-4.557, 1.616, 4.931], [-1.519, 1.616, 4.931], [-7.59, 4.228, 5.056], [-4.552, 4.221, 5.033], [-1.537, 4.228, 5.055], [-0.02, 3.05, 6.865], [-6.022, 3.038, 6.87], [-3.082, 3.029, 6.89], [-6.024, 5.635, 6.951], [-0.023, 5.628, 6.968], [-3.084, 5.64, 6.98], [-7.585, 4.456, 7.035], [-1.549, 4.436, 7.062], [-4.555, 4.408, 7.078], [-6.006, 1.438, 7.798], [-0.017, 1.447, 7.795], [-3.09, 1.437, 7.844], [-7.549, 1.467, 8.717], [-1.563, 1.473, 8.807], [-7.54, 4.32, 8.925], [-4.563, 1.466, 9.001], [-1.616, 4.325, 8.996], [-4.563, 4.333, 9.14], [-0.008, 4.34, 9.921], [-6.132, 4.34, 10.111], [-3.029, 4.342, 10.194], [-9.061, 0.18, 10.622], [-7.67, 1.442, 10.585], [-9.056, 2.705, 10.652], [-1.396, 1.443, 10.688], [-4.47, 1.444, 10.923], [-6.326, 0.131, 11.07], [-6.322, 2.746, 11.078], [-2.966, 0.149, 11.152], [-2.965, 2.736, 11.17], [-1.123, 4.346, 12.345], [-0.92, 1.437, 12.54], [-5.014, 4.344, 12.579], [-4.876, 1.438, 12.733], [-6.104, 5.782, 13.216], [-6.103, 2.904, 13.217], [-1.93, 2.906, 13.276], [-1.93, 5.781, 13.279], [-7.378, 4.342, 13.777], [-7.317, 1.439, 13.813], [-2.995, 4.342, 14.067], [-2.844, 1.44, 14.156], [-0.563, 2.909, 14.658], [-0.564, 5.775, 14.66], [-5.218, 5.785, 14.911], [-5.216, 2.898, 14.91], [-8.6, 1.438, 15.389], [-8.591, 4.342, 15.401], [-4.108, 1.438, 15.614], [-4.122, 4.341, 15.617], [-3.089, 2.895, 16.411], [-7.604, 2.887, 16.276], [-3.089, 5.788, 16.411], [-7.605, 5.797, 16.276], [-5.367, 4.341, 17.092], [-0.757, 4.341, 16.957], [-5.369, 1.437, 17.085], [-0.767, 1.437, 16.948], [-6.401, 2.888, 17.845], [-1.757, 2.889, 17.816], [-6.401, 5.793, 17.845], [-1.757, 5.793, 17.817], [-2.735, 4.341, 18.702], [-7.375, 4.341, 18.692], [-2.738, 1.437, 18.703], [-7.376, 1.437, 18.691], [-5.074, 2.888, 19.288], [-0.477, 2.888, 19.274], [-5.075, 5.792, 19.289], [-0.476, 5.792, 19.273], [-4.082, 4.34, 20.126], [-8.651, 4.34, 20.154], [-4.083, 1.436, 20.129], [-8.65, 1.436, 20.154], [-3.142, 2.888, 21.021], [-7.696, 2.888, 21.032], [-3.142, 5.792, 21.021], [-7.696, 5.792, 21.032], [-5.405, 4.339, 21.56], [-0.869, 4.34, 21.568], [-5.407, 1.436, 21.561], [-0.876, 1.436, 21.563], [-6.353, 2.888, 22.444], [-1.822, 2.887, 22.449], [-6.352, 5.791, 22.444], [-1.821, 5.792, 22.45], [-2.765, 4.339, 23.34], [-7.309, 4.339, 23.314], [-2.777, 1.436, 23.328], [-7.31, 1.434, 23.318], [-5.046, 2.89, 23.888], [-0.478, 2.883, 23.857], [-5.045, 5.788, 23.887], [-0.477, 5.794, 23.858]]}}], "notes_on_the_results": {"notes": ["the search could add or remove atoms at the chemical potentials given, as if from a reservoir, and the interface energy includes what that gained; had the two crystals been their only source, with pure elements left over, the same cells would give 1.63 J/m², or less if those elements reacted in turn", "the valence edge is the highest level on the k-mesh, without spin–orbit coupling, so the gap and the hole barrier may be a little over this method's converged values"]}, "run_times": ["structure search with the learned potential PET-MAD, 4 runs (122 to 202 atoms): 695 to 1,098 s each on 16 vCPUs (AMD EPYC).", "r²SCAN relaxation, 3 runs (180 to 202 atoms): 147 to 422 s each on 16 vCPUs (AMD EPYC, Intel Xeon).", "r²SCAN single point (180 atoms): 764 s on 16 vCPUs (AMD EPYC).", "r²SCAN single point, 2 runs (180 to 202 atoms): 333 to 550 s each on 16 vCPUs (AMD EPYC)."]}